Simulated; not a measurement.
{"formula": "BaTi3Nb4O17", "space_group": "Cmcm", "property": "relaxed structure and formation energy", "method": {"name": "r²SCAN", "program": "dft", "known_error": "On oxides and halides in our tests, it missed measured formation enthalpies by 0.07 eV per atom and volumes by 1% on average. Its competing phases and elements may have used any of our builds. Put on one zero, their energies agreed within 0.13 meV per atom in nine of ten, but about one magnetic run in fifty ended in another state."}, "notes": ["A learned potential took the relaxation's first steps, and DFT finished it. No distortion of lower symmetry was looked for, except any that an order of spins or orbitals brings, so the crystal may be unstable against one.", "The hull is built from a list of measured and predicted phases of these elements, in the same method. Most of those were relaxed by a learned potential and then loosely by DFT, which in a few left the potential's cell as it was.", "In our tests the cohesive energies of 22 transition metals missed by 0.4 eV per atom on average, and a compound carries its elements' errors in proportion.", "A label such as Ti1 counts that element's sites, in the structure's order.", "The formation energy is relative to bcc Ba, ω-Ti (lower in r²SCAN than its usual form), bcc Nb and O₂ molecules.", "Our list of phases has no other structure of this formula, so none was compared.", "The gap in r²SCAN is typically 20 to 30% too narrow, by our tests."], "values": {"formation_energy_eV_per_atom": -3.117, "energy_above_hull_meV_per_atom": 15, "cohesive_energy_eV_per_atom": 6.72, "band_gap_eV": 2.71, "gap_is_direct": false, "least_direct_gap_eV": 2.86, "density_g_per_cm3": 4.86, "volume_Å3_per_atom": 12.65, "magnetic_order": "none", "dimensions_of_bonding": 3, "is_polar": false, "nearest_neighbours_Å": {"Ti–O": 1.77, "Nb–O": 1.83, "Ba–O": 2.65}, "neighbours": {"Ba": "7 O (2 at 2.65, 4 at 2.76 and 1 at 2.89 Å) [2 more O at 3.69 Å]", "Ti1 and Ti2": "6 O at 1.77 to 2.10 Å [TiO₆ octahedron, uneven bonds, angles 80 to 99°]", "Nb1 and Nb2": "6 O at 1.83 to 2.10 Å [NbO₆ octahedron, uneven bonds, angles 76 to 100°]", "O1 and O7": "2 Nb at 1.90 to 1.98 Å (140 to 155° apart) and 1 Ba at 2.76 to 2.89 Å", "O2": "2 Nb at 1.83 and 2.09 Å (141° apart)", "O3 and O6": "2 Ti at 1.96 to 2.03 Å and 1 Nb at 2.05 to 2.06 Å", "O4": "1 Ti at 1.77 Å, 1 Nb at 2.10 Å (Ti–O–Nb 102°) and 1 Ba at 2.65 Å", "O5": "1 Nb at 1.94 Å and 2 Ti at 1.99 and 2.10 Å"}, "shortest_distances_of_other_pairs_Å": {"Ti–Nb": 3.02, "Ti–Ti": 3.14, "Nb–Nb": 3.65, "Ba–Nb": 3.75}, "lowest_mixture_of_other_formulas": [{"formula": "Ba2Ti3Nb4O18", "space_group": "P2_1/c", "share_of_atoms": 0.54, "formation_energy_eV_per_atom": -3.192, "structure_is_from": "the Materials Project"}, {"formula": "Nb2O5", "space_group": "C2/c", "share_of_atoms": 0.28, "formation_energy_eV_per_atom": -2.889, "structure_is_from": "the Materials Project"}, {"formula": "TiO2", "space_group": "I4_1/amd", "share_of_atoms": 0.18, "formation_energy_eV_per_atom": -3.326, "structure_is_from": "the Materials Project"}], "energy_above_that_mixture_meV_per_atom": 15}, "structure": {"cell": {"a": 6.643, "b": 8.989, "c": 21.179}, "sites": [["Ba", "4c", 0, 0.476, 0.25], ["Ti", "4a", 0, 0, 0], ["Ti", "8f", 0, 0.3868, 0.5563], ["Nb", "8f", 0, 0.1557, 0.6596], ["Nb", "8f", 0, 0.2355, 0.1052], ["O", "4c", 0, 0.7973, 0.25], ["O", "8f", 0, 0.0482, 0.1633], ["O", "8f", 0, 0.1674, 0.5628], ["O", "8f", 0, 0.3849, 0.6398], ["O", "8f", 0, 0.394, 0.043], ["O", "16h", 0.1949, 0.1115, 0.0506], ["O", "16h", 0.2034, 0.3181, 0.158]], "relaxed_in": "r²SCAN", "before_relaxation": {"source": "a calculated one from the Open Quantum Materials Database", "space_group": "Cmcm", "cell": {"a": 6.688, "b": 9.003, "c": 21.217}, "sites": [["Ba", "4c", 0, 0.4727, 0.25], ["Ti", "4a", 0, 0, 0], ["Ti", "8f", 0, 0.3886, 0.5556], ["Nb", "8f", 0, 0.1591, 0.6599], ["Nb", "8f", 0, 0.2329, 0.1059], ["O", "4c", 0, 0.7882, 0.25], ["O", "8f", 0, 0.0474, 0.1652], ["O", "8f", 0, 0.1691, 0.5625], ["O", "8f", 0, 0.3899, 0.6406], ["O", "8f", 0, 0.3925, 0.0424], ["O", "16h", 0.1962, 0.1094, 0.0507], ["O", "16h", 0.2027, 0.3169, 0.1594]]}}, "notes_on_the_results": {"notes": ["Through its 7 O, Ba shares edges with 4 Nb, and corners with 2 Ti and 4 Nb. Through its 6 O, Ti1 shares edges with 2 Nb, and corners with 6 Ti (Ti–O–Ti 134 to 135°) and 2 Nb. Through its 6 O, Ti2 shares edges with 1 Ti and 1 Nb, and corners with 1 Ba, 3 Ti (Ti–O–Ti 134 to 135°) and 4 Nb. Through its 6 O, Nb1 shares edges with 1 Ba and 1 Ti, and corners with 2 Ba, 1 Ti and 4 Nb (Nb–O–Nb 140 to 155°). Through its 6 O, Nb2 shares edges with 1 Ba and 1 Ti, and corners with 4 Ti and 3 Nb (Nb–O–Nb 140 to 141°).", "The TiO₂ in the mixture lies 14 meV per atom below its usual form, which is in space group P4_2/mnm (COD 9001681).", "No moments survive from a start with parallel spins.", "The band gap is indirect, from Γ to the zone-boundary point k = (0.5, 0.5, 0). The least direct gap lies at a point near k = (0, 0.25, 0). Here k is in the reciprocal axes of the conventional cell."]}, "run_times": {"relaxation_and_ground_state": ["The learned potential PET-MAD, first guess at the structure, which DFT may not use (50 atoms): 17 s on 4 vCPUs (AMD EPYC).", "r²SCAN single point, 2 runs (50 atoms): 24 s (16 k-points, spin-polarised) and 27 s (72 k-points) on 16 vCPUs (AMD EPYC).", "r²SCAN relaxation (50 atoms, 16 k-points, 9 steps): 23 s on 16 vCPUs (AMD EPYC).", "r²SCAN single point with band energies, 3 runs (50 atoms, 16 k-points): from 13 s (bands at 9 k-points) to 33 s (bands at 47 k-points) on 16 vCPUs (AMD EPYC), summing to 77 s.", "Together these used 41 vCPU-minutes."]}}